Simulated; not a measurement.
{"formula": "MgNiRuGa", "space_group": "Pmmm", "property": "Bader charges", "method": {"name": "r²SCAN, with Bader's analysis of the density", "program": "our DFT code", "known_error": "In our tests on over 100 crystals, our DFT code's and VASP's mean charges of an element differed by 0.01 e in the median, and by about 0.3 e at most, in perchlorates, where our DFT code's match a calculation with all the electrons."}, "notes": ["A Bader charge is not an oxidation state: in a salt it's usually smaller, and in an alloy it also counts how the atoms share the space.", "Our own script averages the atoms' charges, and gives any maximum of the density on a bond between two like atoms of a non-metal or metalloid to those atoms.", "Electrons between the atoms, as in an electride, count as an atom's unless the density has a maximum there."], "values": {"mean_charges_e": {"Mg": 1.59, "Ni": -0.63, "Ru": -1.1, "Ga": 0.15}, "mean_basin_volumes_Å3": {"Mg": 4.8, "Ni": 15.3, "Ru": 19.9, "Ga": 13.3}}, "structure": {"cell": {"a": 3.163, "b": 4.053, "c": 4.158}, "sites": [["Mg", "1a", 0, 0, 0], ["Ni", "1f", 0.5, 0.5, 0], ["Ru", "1d", 0.5, 0, 0.5], ["Ga", "1g", 0, 0.5, 0.5]], "relaxed_in": "r²SCAN", "starting_structure": "a calculated one from the Alexandria database"}, "ground_state": {"method": "r²SCAN", "program": "our DFT code", "energy_above_hull_meV_per_atom": 30, "magnetic_order": "none"}, "run_times": {"this_property": ["Our DFT code, r²SCAN single point with Bader charges (4 atoms, 3,960 k-points): 34 s on 4 vCPUs (AMD EPYC)."]}}